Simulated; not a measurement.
{"formula": "Ni3Rh3Pt", "space_group": "R-3", "property": "relaxed structure and formation energy", "method": {"name": "r²SCAN", "program": "dft", "known_error": "On magnetic metals in our tests, it missed measured formation enthalpies by 0.08 eV per atom and volumes by 2% on average. Its competing phases and elements may have used any of our builds. Put on one zero, their energies agreed within 0.13 meV per atom in nine of ten, but about one magnetic run in fifty ended in another state."}, "notes": ["A learned potential took the relaxation's first steps, and DFT finished it. No distortion of lower symmetry was looked for, except any that an order of spins or orbitals brings, so the crystal may be unstable against one.", "The values with spin–orbit coupling rest on a further run, with no atom moved and the spins started along c. All the others leave it out.", "The hull is built from a list of measured and predicted phases of these elements, in the same method. Most of those were relaxed by a learned potential and then loosely by DFT, which in a few left the potential's cell as it was.", "In our tests the cohesive energies of 22 transition metals missed by 0.4 eV per atom on average, and a compound carries its elements' errors in proportion.", "The states at the Fermi level are averaged over about 0.1 eV.", "The formation energy is relative to ferromagnetic fcc Ni, fcc Rh and fcc Pt.", "Our list of phases has no other structure of this formula, so none was compared.", "The magnetic orders were compared without spin–orbit coupling, which is strong on Rh, and can change which is lowest.", "r²SCAN can give a metal moments that are too large, or that the real one lacks, and can choose the wrong order."], "structure": {"cell": {"a": 6.951, "c": 12.884}, "sites": [["Ni", "18f", 0.0443, 0.2324, 0.4196], ["Rh", "18f", 0.0421, 0.2401, 0.9168], ["Pt", "6c", 0, 0, 0.2562]], "relaxed_in": "r²SCAN", "before_relaxation": {"source": "a calculated one from the Alexandria database", "space_group": "R-3", "cell": {"a": 7.014, "c": 13.019}, "sites": [["Ni", "18f", 0.0449, 0.2332, 0.4189], ["Rh", "18f", 0.0415, 0.2394, 0.9164], ["Pt", "6c", 0, 0, 0.2563]]}}, "values": {"formation_energy_eV_per_atom": 0.0, "energy_above_hull_meV_per_atom": 51, "cohesive_energy_eV_per_atom": 5.14, "band_gap_eV": 0.0, "states_at_fermi_level_per_eV_per_atom": 1.14, "unenhanced_sommerfeld_coefficient_mJ_per_K2_per_mol_of_atoms": 2.68, "density_g_per_cm3": 12.56, "volume_Å3_per_atom": 12.84, "magnetic_order": "ferromagnetic", "kind_of_order_is_decided_in_this_method": true, "net_moment_μB_per_formula_unit": 5.24, "formation_energy_with_spin_orbit_eV_per_atom": -0.001, "band_gap_with_spin_orbit_eV": 0.0, "states_at_fermi_level_with_spin_orbit_per_eV_per_atom": 1.15, "dimensions_of_bonding": 3, "is_polar": false, "nearest_neighbours_Å": {"Ni–Ni": 2.55, "Ni–Rh": 2.57, "Ni–Pt": 2.58}, "neighbours": {"Ni": "5 Ni (2 at 2.55, 2 at 2.57 and 1 at 2.72 Å), 5 Rh at 2.57 to 2.69 Å and 2 Pt at 2.58 and 2.66 Å [cuboctahedron]", "Rh": "5 Ni at 2.57 to 2.69 Å, 2 Pt at 2.63 and 2.71 Å and 5 Rh (2 at 2.64, 1 at 2.66 and 2 at 2.67 Å) [cuboctahedron]", "Pt": "6 Ni (3 at 2.58 and 3 at 2.66 Å) and 6 Rh (3 at 2.63 and 3 at 2.71 Å) [cuboctahedron]"}, "lowest_mixture_of_other_formulas": [{"formula": "Ni3Pt", "space_group": "Pm-3m", "share_of_atoms": 0.571, "formation_energy_eV_per_atom": -0.09, "structure_is_from": "the Materials Project"}, {"formula": "Rh", "share_of_atoms": 0.429}], "energy_above_that_mixture_meV_per_atom": 51}, "run_times": {"relaxation_and_ground_state": ["The learned potential PET-OMat, first guess at the structure, which DFT may not use (14 atoms): 10 s on 4 vCPUs (AMD EPYC).", "r²SCAN single point, 2 runs (14 atoms): 15 s (175 k-points, light settings) and 28 s (4×4×4 k-mesh, spin-polarised) on 4 vCPUs (Intel Xeon).", "r²SCAN single point, 21 runs (spin-polarised): from 7 s (14 atoms, 175 k-points, light settings) to 1.7 min (28 atoms, 280 k-points) on 16 vCPUs, summing to 9.0 min.", "r²SCAN relaxation, 2 runs (spin-polarised, 5 steps): 28 s (14 atoms, 243 k-points) and 3.1 min (28 atoms, 128 k-points) on 16 vCPUs (Intel Xeon).", "r²SCAN single point with band energies (14 atoms, 576 k-points, bands at 246 k-points, spin-polarised): 1.9 min on 16 vCPUs (Intel Xeon).", "r²SCAN single point with density of states (14 atoms, 5×5×5 k-mesh, 10×10×10 k-mesh for the density of states, spin-polarised): 25 s on 16 vCPUs (AMD EPYC).", "r²SCAN+SOC single point with density of states (14 atoms, 5×5×5 k-mesh, 10×10×10 k-mesh for the density of states): 56 s on 16 vCPUs (AMD EPYC).", "Together these used 4.3 vCPU-hours."]}}